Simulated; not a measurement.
{"formula": "Y2Te3", "space_group": "P-1", "property": "spin–orbit splittings at the band edges", "method": {"name": "r²SCAN with spin–orbit coupling", "program": "dft", "known_error": "In our tests on 11 semiconductors with no atom heavier than tellurium, r²SCAN's split-off energies were typically 5% under the measured ones (in Carrier and Wei, arXiv:cond-mat/0403409), while its gaps are usually too narrow, and its spin splittings have had only one test against measurement (Sakano et al., arXiv:1205.3005)."}, "notes": ["The bands, and so the gap, were made self-consistent with spin–orbit coupling, with no atom moved.", "The crystal has an inversion, which with time reversal keeps every level twofold, so no band's spins are split.", "Coordinates of k are in the reciprocal axes of the conventional cell.", "The remaining notes are on the crystal's structure and ground state.", "Without spin–orbit coupling, a narrow gap in r²SCAN+rVV10 of a compound of Sb, Te, Hg or Tl can be too wide as well as too narrow.", "With spin–orbit coupling a gap in r²SCAN+rVV10 is usually too narrow, so it needn't be nearer the real one than the gap without."], "caution": "The crystal's structure or ground state is in some doubt; see the notes after the results.", "structure": {"cell": {"a": 7.527, "b": 7.528, "c": 14.47, "alpha": 94.94, "beta": 94.99, "gamma": 120.01}, "sites": [["Y", "1a", 0, 0, 0], ["Y", "1h", 0.5, 0.5, 0.5], ["Y", "2i", 0.0817, 0.7481, 0.2449], ["Y", "2i", 0.1711, 0.8378, 0.5135], ["Y", "2i", 0.332, 0.6659, 0], ["Te", "2i", 0.0416, 0.3741, 0.126], ["Te", "2i", 0.1341, 0.1195, 0.3754], ["Te", "2i", 0.2027, 0.5269, 0.6246], ["Te", "2i", 0.2924, 0.2916, 0.8754], ["Te", "2i", 0.3757, 0.0421, 0.1245], ["Te", "2i", 0.4441, 0.7832, 0.3754]], "relaxed_in": "r²SCAN+rVV10", "starting_structure": "a guess, made by putting other elements into another crystal's structure, and relaxing or resizing it with learned potentials"}, "values": {"r²SCAN_gap_without_the_coupling_eV": 1.08, "r²SCAN_gap_with_the_coupling_eV": 0.79, "valence_top_at": "Γ", "conduction_bottom_at": "zone-boundary point k = (0.5, 0, −0.5)", "valence_spin_splitting_meV": 0, "valence_spin_splitting_coefficient_α_eV_Å": 0, "conduction_spin_splitting_meV": 0, "conduction_spin_splitting_coefficient_α_eV_Å": 0}, "ground_state": {"method": "r²SCAN+rVV10", "program": "dft", "energy_above_hull_meV_per_atom": 11, "magnetic_order": "none"}, "notes_on_the_results": {"notes": ["Without the coupling, the valence edge at Γ has three levels within 83 meV. With it, the second pair of levels there lies 56 meV lower than the first, and the third 481 meV lower. The closest fit to one threefold level has a split-off energy of 448 meV. That doesn't count as a value, since without the coupling another level lies 391 meV lower, and the coupling here may be strong enough to mingle the two.", "Without the coupling, the conduction edge isn't a threefold level that lies clear of the other bands, so it gets no split-off energy.", "The remaining notes are on the crystal's structure and ground state.", "The crystal lies 11 meV per atom above another structure of this formula, one from the Materials Project in space group Fddd.", "The ground state's band edges weren't searched for again with spin–orbit coupling, so its gap with that may be too wide."]}, "run_times": {"this_property": ["r²SCAN single point (20 atoms, 18 k-points): 12 s on 4 vCPUs (AMD EPYC).", "r²SCAN single point (20 atoms, 75 k-points): 32 s on 16 vCPUs (Intel Xeon).", "r²SCAN single point with band energies, 3 runs (20 atoms, 18 k-points): from 24 s (bands at 17 k-points) to 42 s (bands at 93 k-points) on 16 vCPUs (Intel Xeon), summing to 94 s.", "r²SCAN+SOC single point with band energies (20 atoms, 18 k-points, with a search for the band edges over many further k-points): 45 s on 16 vCPUs (Intel Xeon).", "Together these used 46 vCPU-minutes."]}}